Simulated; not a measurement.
{"formula": "CuMgScSe3", "space_group": "Cmcm", "property": "effective masses", "method": {"name": "r²SCAN without spin–orbit coupling or phonons, as the bare bands' conductivity masses, averaged over each edge's carriers at 300 K", "program": "The DFT code and BoltzTraP2 26.3.1", "known_error": "In our tests against HSE06 with spin–orbit coupling, r²SCAN's mean masses were 8% off for the electrons of 12 semiconductors and 13% off for the holes of nine, which were mostly too light."}, "notes": ["A carrier's mass is the harmonic mean over directions.", "The distance to the next band is the least at one k-point, among the states within 0.1 eV of the edge.", "Coordinates of k are in the reciprocal axes of the conventional cell.", "The remaining notes are on the crystal's structure and ground state.", "r²SCAN puts Cu's and Ag's filled d levels too high, so such a compound's gap is typically 0.6 to 1.1 eV too narrow, and can close."], "values": {"electron_mass_mₑ": 0.95, "electron_masses_by_direction_mₑ": {"along a": 0.42, "along b": 2.6, "along c": 2.8}, "electron_density_of_states_mass_mₑ": 1.3, "effective_density_of_conduction_states_at_300_K_per_cm3": 3.8e+19, "conduction_bottom_at": "zone-boundary point k = (0, 1, 0)", "distance_to_the_next_conduction_band_eV": 0.0, "hole_mass_mₑ": 0.58, "hole_masses_by_direction_mₑ": {"along c": 0.34, "along a": 0.6, "along b": 1.8}, "hole_density_of_states_mass_mₑ": 0.98, "effective_density_of_valence_states_at_300_K_per_cm3": 2.4e+19, "valence_top_at": "Γ", "distance_to_the_next_valence_band_eV": 0.05}, "structure": {"cell": {"a": 3.745, "b": 12.621, "c": 10.273}, "sites": [["Cu", "4c", 0, 0.48, 0.25], ["Mg", "4c", 0, 0.7694, 0.25], ["Sc", "4a", 0, 0, 0], ["Se", "4c", 0, 0.103, 0.25], ["Se", "8f", 0, 0.3584, 0.0719]], "relaxed_in": "r²SCAN", "starting_structure": "a calculated one from the Open Quantum Materials Database"}, "ground_state": {"method": "r²SCAN", "program": "dft", "energy_above_hull_meV_per_atom": 109, "magnetic_order": "none"}, "run_times": {"this_property": ["r²SCAN single point with band energies, 6 runs (12 atoms, 96 k-points): from 7 s (bands at 66 k-points) to 24 s (bands at 255 k-points) on 16 vCPUs (AMD EPYC), summing to 1.7 min.", "BoltzTraP2, band interpolation and Boltzmann transport (12 atoms, 5 bands, 683 irreducible k-points): 29 s on 4 vCPUs (Intel Xeon).", "Together these used 30 vCPU-minutes."]}}